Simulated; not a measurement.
{"formula": "Ti4Nb2In3", "space_group": "C2/m", "property": "magnetic ground state among collinear orders", "method": {"name": "r²SCAN", "program": "dft", "known_error": "On metals with no moment on V to Ni or in an f shell in our tests, it told rightly whether a magnet has a net moment or is an antiferromagnet in 4 of 7, gave moments to 7 of 18 that have no magnetic order, and made weak magnets' moments several times too large. Its competing phases and elements may have used any of our builds. Put on one zero, their energies agreed within 0.13 meV per atom in nine of ten, but about one magnetic run in fifty ended in another state."}, "notes": ["The moments are spins alone, and a site's is that within a sphere whose radius is about 0.4 of its atom's shortest bond.", "A label such as Ti1 counts that element's sites, in the structure's order."], "caution": "Some of these results are doubtful; see the notes after them.", "structure": {"cell": {"a": 14.385, "b": 3.265, "c": 7.738, "beta": 110.84}, "sites": [["Ti", "4i", 0.2001, 0, 0.3298], ["Ti", "4i", 0.4582, 0, 0.6663], ["Nb", "4i", 0.3268, 0, 0.997], ["In", "2a", 0, 0, 0], ["In", "4i", 0.1328, 0, 0.6623]], "relaxed_in": "r²SCAN", "starting_structure": "a calculated one from the Alexandria database"}, "values": {"magnetic_order": "antiferromagnetic", "kind_of_order_is_decided_in_this_method": true, "net_moment_μB_per_formula_unit": 0.0, "site_moments_μB": {"Ti1": [0.51, -0.51], "Ti2": [0.96, -0.96], "Nb": [0.07, -0.07]}, "list_of_orders": [{"order": "the ground state's order (spins opposed in half of the Ti1–Ti2 pairs at 2.81 Å and none of the Ti2–Ti2 pairs at 3.20 Å)", "energy_meV_per_magnetic_atom": -36}, {"order": "spins opposed in half of the Ti1–Ti2 pairs at 2.81 Å and all of the Ti2–Ti2 pairs at 3.20 Å (0.4 to 0.8 μB on Ti)", "energy_meV_per_magnetic_atom": -24}, {"order": "spins opposed in all of the Ti2–Ti2 pairs at 3.20 Å (0.2 μB on only half of the Ti)", "energy_meV_per_magnetic_atom": -1.1}, {"order": "no moments", "energy_meV_per_magnetic_atom": 0}]}, "ground_state": {"method": "r²SCAN", "program": "dft", "energy_above_hull_meV_per_atom": 74}, "notes_on_the_results": {"notes": ["By their coarse meshes of k-points, the list's energies can be several meV off.", "Spins are opposed in half of the Ti1–Ti2 pairs at 2.81 Å and in half of the Ti1–Ti1 pairs at 3.00 Å. Only some starts reach its moments, and DFT often gives such a metal moments that the real one lacks, so this one's may not be real.", "This is the lowest state found from 21 collinear starts. The list's distances and energies, per Ti, are from rougher runs with fewer k-points, on one structure close to the final one. With the two compared states relaxed and with the full k-points, this state lies 29 meV per Ti below the state without moments.", "In its magnetic order, a distortion strains the crystal by up to 0.3% and shifts atoms by up to 0.02 Å, which is averaged out in the structure that is given."]}}